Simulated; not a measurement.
{"material": "amorphous Hf₀.₆Ga₀.₄O₁.₁N₀.₄₇ on 4H-SiC", "family": "amorphous insulators on GaN and silicon carbide", "design": {"channel": "4H-SiC", "host": "Hf", "guest": "Ga", "share": 0.4, "nitrogen": 0.3}, "what": "one periodic stack of amorphous Hf₀.₆Ga₀.₄O₁.₁N₀.₄₇ and 4H-SiC(0001), with two interfaces", "formula": "Ga16Hf24C120H24N22O51Si120", "method": "Quenched from the melt with the learned potential PET-MAD, and partly relaxed in r²SCAN with the channel's inner planes held. The barriers use this stack's line-up, HSE06 edges for the channel, and dielectric-dependent PBE0 edges for the vibrating glass. The channel is two mirrored halves, whose backs are capped with hydrogen and face each other across a gap.", "check_against_measurements": {"summary": "Barriers for holes were compared with 18 photoemission values from three groups, mostly of simple oxides on GaN. A change of insulator within one group's values was 0.63 eV off, against 1.03 eV for predicting no change, but among the metal oxides alone it was hardly better than predicting no change. Barriers for electrons failed the same check (1.6 eV off, no better than no change), and oxynitrides, the interface's own dipole and the other properties are unchecked.", "properties": {"barrier for holes": {"bar": "missed, with an error in a change of 0.63 eV, where 0.5 was allowed and predicting no change gives 1.03", "least_change_taken_as_resolved": "0.65 eV"}}, "failed": {"barrier for electrons": "an error in a change of 1.63 eV, against a bar of 0.50 and 1.60 for predicting no change"}}, "known_limit": "Against 12 measured cases on GaN and SiC, ten of this method's conduction edges were within about 0.8 eV, as often high as low. MgO's was about 3 eV too low, and that of an oxide of Al and Ti 1.5 eV too high. So a change in the barrier for electrons between insulators was no better than predicting none.", "caveats": ["By our own rule, a cell is partly crystallised if its cations' strongest Bragg peak is over half a perfect crystal's. Glassy ones have 0.15 to 0.4 of it, and some lie between.", "The hybrid's gaps of these glasses can miss those of real films by about 2 eV either way. Silica's is 9.9 eV against a measured 8.9 (Afanas'ev and Stesmans, 2000), and MgO's barriers on GaN are 2.3 eV for holes and 0.1 for electrons, against a measured 1.2 and 2.8 (Supardan and colleagues, 2019)."], "against_photoemission": "This very pair wasn't compared. In the check's HfO₂ on 4H-SiC, the insulator's conduction edge over the channel's valence edge is 0.23 eV above one group's measured value, and the barrier for holes is 0.57 eV above one group's measured value. Nitrogen moves the valence edge, and this design may miss by another amount.", "quench_ps": 13.8, "partly_crystallised": false, "strongest_bragg_peak_of_the_cations": 0.318, "barriers_ev": {"electrons": 0.246, "holes": 0.927}, "r2scan_gap_at_one_k_point_ev": 1.6, "largest_force_left_ev_angstrom": 0.045, "structure_from_learned_potential": {"lattice_angstrom": [[9.228, 5.328, 0.0], [-9.228, 5.328, 0.0], [0.0, 0.0, 43.697]], "sites_fractional": [["Si", 0.0014, 0.5023, 0.6283], ["Si", 0.1665, 0.8347, 0.6234], ["Si", 0.0024, 0.0001, 0.6275], ["Si", 0.1695, 0.3352, 0.6284], ["Si", 0.3349, 0.6689, 0.6274], ["Si", 0.3347, 0.1695, 0.6287], ["Si", 0.5022, 0.5053, 0.6284], ["Si", 0.6717, 0.8341, 0.6268], ["Si", 0.5018, 0.0011, 0.6276], ["Si", 0.6715, 0.3352, 0.6281], ["Si", 0.8322, 0.6684, 0.6266], ["Si", 0.8364, 0.1655, 0.6284], ["C", 0.1676, 0.666, 0.6127], ["C", 0.3359, 0.0038, 0.6127], ["C", 0.1694, 0.1688, 0.6133], ["C", 0.3344, 0.5025, 0.6133], ["C", 0.5024, 0.8342, 0.6134], ["C", 0.5031, 0.3355, 0.6145], ["C", 0.6666, 0.6676, 0.6121], ["C", 0.836, 0.0006, 0.6128], ["C", 0.6697, 0.1682, 0.6136], ["C", 0.8354, 0.5009, 0.6136], ["C", 0.9992, 0.8334, 0.6116], ["C", 0.0017, 0.3354, 0.6143], ["Si", 0.1666, 0.6656, 0.5693], ["Si", 0.3342, 0.0017, 0.5695], ["Si", 0.1674, 0.1671, 0.57], ["Si", 0.3335, 0.5005, 0.57], ["Si", 0.5004, 0.8333, 0.5698], ["Si", 0.5003, 0.3335, 0.5703], ["Si", 0.6663, 0.6668, 0.5694], ["Si", 0.8338, 0.0001, 0.5697], ["Si", 0.6672, 0.167, 0.57], ["Si", 0.8335, 0.4996, 0.5698], ["Si", 0.9993, 0.8335, 0.569], ["Si", 0.0002, 0.3336, 0.5703], ["C", 0.1667, 0.5, 0.5552], ["C", 0.3333, 0.8333, 0.5552], ["C", 0.1667, 1.0, 0.5552], ["C", 0.3333, 0.3333, 0.5552], ["C", 0.5, 0.6667, 0.5552], ["C", 0.5, 0.1667, 0.5552], ["C", 0.6667, 0.5, 0.5552], ["C", 0.8333, 0.8333, 0.5552], ["C", 0.6667, 1.0, 0.5552], ["C", 0.8333, 0.3333, 0.5552], ["C", 0.0, 0.6667, 0.5552], ["C", 0.0, 0.1667, 0.5552], ["Si", 0.1667, 0.5, 0.5119], ["Si", 0.3333, 0.8333, 0.5119], ["Si", 0.1667, 1.0, 0.5119], ["Si", 0.3333, 0.3333, 0.5119], ["Si", 0.5, 0.6667, 0.5119], ["Si", 0.5, 0.1667, 0.5119], ["Si", 0.6667, 0.5, 0.5119], ["Si", 0.8333, 0.8333, 0.5119], ["Si", 0.6667, 1.0, 0.5119], ["Si", 0.8333, 0.3333, 0.5119], ["Si", 0.0, 0.6667, 0.5119], ["Si", 0.0, 0.1667, 0.5119], ["C", 0.1667, 0.6667, 0.4975], ["C", 0.3333, 0.0, 0.4975], ["C", 0.1667, 0.1667, 0.4975], ["C", 0.3333, 0.5, 0.4975], ["C", 0.5, 0.8333, 0.4975], ["C", 0.5, 0.3333, 0.4975], ["C", 0.6667, 0.6667, 0.4975], ["C", 0.8333, 0.0, 0.4975], ["C", 0.6667, 0.1667, 0.4975], ["C", 0.8333, 0.5, 0.4975], ["C", 0.0, 0.8333, 0.4975], ["C", 0.0, 0.3333, 0.4975], ["Si", 0.1667, 0.6667, 0.4543], ["Si", 0.3333, 0.0, 0.4543], ["Si", 0.1667, 0.1667, 0.4543], ["Si", 0.3333, 0.5, 0.4543], ["Si", 0.5, 0.8333, 0.4543], ["Si", 0.5, 0.3333, 0.4543], ["Si", 0.6667, 0.6667, 0.4543], ["Si", 0.8333, 0.0, 0.4543], ["Si", 0.6667, 0.1667, 0.4543], ["Si", 0.8333, 0.5, 0.4543], ["Si", 0.0, 0.8333, 0.4543], ["Si", 0.0, 0.3333, 0.4543], ["C", 1.0, 0.5, 0.44], ["C", 0.1667, 0.8333, 0.44], ["C", 0.0, 0.0, 0.44], ["C", 0.1667, 0.3333, 0.44], ["C", 0.3333, 0.6667, 0.44], ["C", 0.3333, 0.1667, 0.44], ["C", 0.5, 0.5, 0.44], ["C", 0.6667, 0.8333, 0.44], ["C", 0.5, 1.0, 0.44], ["C", 0.6667, 0.3333, 0.44], ["C", 0.8333, 0.6667, 0.44], ["C", 0.8333, 0.1667, 0.44], ["Si", 1.0, 0.5, 0.3967], ["Si", 0.1667, 0.8333, 0.3967], ["Si", 0.0, 0.0, 0.3967], ["Si", 0.1667, 0.3333, 0.3967], ["Si", 0.3333, 0.6667, 0.3967], ["Si", 0.3333, 0.1667, 0.3967], ["Si", 0.5, 0.5, 0.3967], ["Si", 0.6667, 0.8333, 0.3967], ["Si", 0.5, 1.0, 0.3967], ["Si", 0.6667, 0.3333, 0.3967], ["Si", 0.8333, 0.6667, 0.3967], ["Si", 0.8333, 0.1667, 0.3967], ["C", 0.1667, 0.6667, 0.3822], ["C", 0.3333, 0.0, 0.3822], ["C", 0.1667, 0.1667, 0.3822], ["C", 0.3333, 0.5, 0.3822], ["C", 0.5, 0.8333, 0.3822], ["C", 0.5, 0.3333, 0.3822], ["C", 0.6667, 0.6667, 0.3822], ["C", 0.8333, 0.0, 0.3822], ["C", 0.6667, 0.1667, 0.3822], ["C", 0.8333, 0.5, 0.3822], ["C", 0.0, 0.8333, 0.3822], ["C", 0.0, 0.3333, 0.3822], ["H", 0.1667, 0.6667, 0.3577], ["H", 0.3333, 0.0, 0.3577], ["H", 0.1667, 0.1667, 0.3577], ["H", 0.3333, 0.5, 0.3577], ["H", 0.5, 0.8333, 0.3577], ["H", 0.5, 0.3333, 0.3577], ["H", 0.6667, 0.6667, 0.3577], ["H", 0.8333, 0.0, 0.3577], ["H", 0.6667, 0.1667, 0.3577], ["H", 0.8333, 0.5, 0.3577], ["H", 0.0, 0.8333, 0.3577], ["H", 0.0, 0.3333, 0.3577], ["Si", 0.0027, 0.5003, 0.9974], ["Si", 0.1696, 0.8355, 0.9998], ["Si", 0.9977, 0.0033, 0.0001], ["Si", 0.1674, 0.337, 0.9997], ["Si", 0.335, 0.672, 0.9978], ["Si", 0.3337, 0.1694, 0.9999], ["Si", 0.5022, 0.5034, 0.9984], ["Si", 0.6663, 0.8413, 0.0005], ["Si", 0.5, 0.0051, 0.0015], ["Si", 0.6639, 0.3343, 0.9987], ["Si", 0.8366, 0.6703, 0.0081], ["Si", 0.8324, 0.169, 0.0006], ["C", 0.1665, 0.668, 0.0133], ["C", 0.3316, 0.0017, 0.0149], ["C", 0.1665, 0.1697, 0.0143], ["C", 0.3363, 0.5047, 0.0131], ["C", 0.4993, 0.8359, 0.0149], ["C", 0.5007, 0.3375, 0.0141], ["C", 0.6684, 0.6716, 0.0134], ["C", 0.8322, 0.0022, 0.015], ["C", 0.6671, 0.1716, 0.0147], ["C", 0.8346, 0.5008, 0.013], ["C", 0.0036, 0.8369, 0.0149], ["C", 0.0006, 0.3363, 0.0144], ["Si", 0.1671, 0.6666, 0.0569], ["Si", 0.3329, 0.0, 0.0577], ["Si", 0.1667, 0.1678, 0.0573], ["Si", 0.3336, 0.5005, 0.0569], ["Si", 0.4995, 0.8336, 0.0576], ["Si", 0.4994, 0.3336, 0.0572], ["Si", 0.666, 0.6673, 0.0582], ["Si", 0.8331, 0.0009, 0.0578], ["Si", 0.6665, 0.1676, 0.0576], ["Si", 0.8338, 0.4991, 0.0578], ["Si", 0.0016, 0.8345, 0.0586], ["Si", 0.0006, 0.3341, 0.0574], ["C", 0.1667, 0.5, 0.0719], ["C", 0.3333, 0.8333, 0.0719], ["C", 0.1667, 1.0, 0.0719], ["C", 0.3333, 0.3333, 0.0719], ["C", 0.5, 0.6667, 0.0719], ["C", 0.5, 0.1667, 0.0719], ["C", 0.6667, 0.5, 0.0719], ["C", 0.8333, 0.8333, 0.0719], ["C", 0.6667, 1.0, 0.0719], ["C", 0.8333, 0.3333, 0.0719], ["C", 0.0, 0.6667, 0.0719], ["C", 0.0, 0.1667, 0.0719], ["Si", 0.1667, 0.5, 0.1152], ["Si", 0.3333, 0.8333, 0.1152], ["Si", 0.1667, 1.0, 0.1152], ["Si", 0.3333, 0.3333, 0.1152], ["Si", 0.5, 0.6667, 0.1152], ["Si", 0.5, 0.1667, 0.1152], ["Si", 0.6667, 0.5, 0.1152], ["Si", 0.8333, 0.8333, 0.1152], ["Si", 0.6667, 1.0, 0.1152], ["Si", 0.8333, 0.3333, 0.1152], ["Si", 0.0, 0.6667, 0.1152], ["Si", 0.0, 0.1667, 0.1152], ["C", 0.1667, 0.6667, 0.1297], ["C", 0.3333, 0.0, 0.1297], ["C", 0.1667, 0.1667, 0.1297], ["C", 0.3333, 0.5, 0.1297], ["C", 0.5, 0.8333, 0.1297], ["C", 0.5, 0.3333, 0.1297], ["C", 0.6667, 0.6667, 0.1297], ["C", 0.8333, 0.0, 0.1297], ["C", 0.6667, 0.1667, 0.1297], ["C", 0.8333, 0.5, 0.1297], ["C", 0.0, 0.8333, 0.1297], ["C", 0.0, 0.3333, 0.1297], ["Si", 0.1667, 0.6667, 0.1729], ["Si", 0.3333, 0.0, 0.1729], ["Si", 0.1667, 0.1667, 0.1729], ["Si", 0.3333, 0.5, 0.1729], ["Si", 0.5, 0.8333, 0.1729], ["Si", 0.5, 0.3333, 0.1729], ["Si", 0.6667, 0.6667, 0.1729], ["Si", 0.8333, 0.0, 0.1729], ["Si", 0.6667, 0.1667, 0.1729], ["Si", 0.8333, 0.5, 0.1729], ["Si", 0.0, 0.8333, 0.1729], ["Si", 0.0, 0.3333, 0.1729], ["C", 1.0, 0.5, 0.1871], ["C", 0.1667, 0.8333, 0.1871], ["C", 0.0, 0.0, 0.1871], ["C", 0.1667, 0.3333, 0.1871], ["C", 0.3333, 0.6667, 0.1871], ["C", 0.3333, 0.1667, 0.1871], ["C", 0.5, 0.5, 0.1871], ["C", 0.6667, 0.8333, 0.1871], ["C", 0.5, 1.0, 0.1871], ["C", 0.6667, 0.3333, 0.1871], ["C", 0.8333, 0.6667, 0.1871], ["C", 0.8333, 0.1667, 0.1871], ["Si", 1.0, 0.5, 0.2305], ["Si", 0.1667, 0.8333, 0.2305], ["Si", 0.0, 0.0, 0.2305], ["Si", 0.1667, 0.3333, 0.2305], ["Si", 0.3333, 0.6667, 0.2305], ["Si", 0.3333, 0.1667, 0.2305], ["Si", 0.5, 0.5, 0.2305], ["Si", 0.6667, 0.8333, 0.2305], ["Si", 0.5, 1.0, 0.2305], ["Si", 0.6667, 0.3333, 0.2305], ["Si", 0.8333, 0.6667, 0.2305], ["Si", 0.8333, 0.1667, 0.2305], ["C", 0.1667, 0.6667, 0.2449], ["C", 0.3333, 0.0, 0.2449], ["C", 0.1667, 0.1667, 0.2449], ["C", 0.3333, 0.5, 0.2449], ["C", 0.5, 0.8333, 0.2449], ["C", 0.5, 0.3333, 0.2449], ["C", 0.6667, 0.6667, 0.2449], ["C", 0.8333, 0.0, 0.2449], ["C", 0.6667, 0.1667, 0.2449], ["C", 0.8333, 0.5, 0.2449], ["C", 0.0, 0.8333, 0.2449], ["C", 0.0, 0.3333, 0.2449], ["H", 0.1667, 0.6667, 0.2694], ["H", 0.3333, 0.0, 0.2694], ["H", 0.1667, 0.1667, 0.2694], ["H", 0.3333, 0.5, 0.2694], ["H", 0.5, 0.8333, 0.2694], ["H", 0.5, 0.3333, 0.2694], ["H", 0.6667, 0.6667, 0.2694], ["H", 0.8333, 0.0, 0.2694], ["H", 0.6667, 0.1667, 0.2694], ["H", 0.8333, 0.5, 0.2694], ["H", 0.0, 0.8333, 0.2694], ["H", 0.0, 0.3333, 0.2694], ["N", 0.7399, 0.0396, 0.7838], ["O", 0.6641, 0.2824, 0.779], ["Ga", 0.1039, 0.2889, 0.7546], ["Ga", 0.6347, 0.2993, 0.8197], ["N", 0.513, 0.7411, 0.7816], ["Ga", 0.5526, 0.9173, 0.8039], ["O", 0.1637, 0.349, 0.9618], ["N", 0.1094, 0.0227, 0.9031], ["N", 0.1534, 0.8754, 0.7193], ["O", 0.8365, 0.5633, 0.7149], ["N", 0.274, 0.9907, 0.8471], ["Hf", 0.1239, 0.3822, 0.8198], ["O", 0.7608, 0.9633, 0.8545], ["O", 0.8455, 0.1591, 0.6656], ["O", 0.533, 0.6892, 0.7225], ["O", 0.8334, 0.1659, 0.9637], ["N", 0.5014, 0.5129, 0.6673], ["N", 0.8259, 0.8164, 0.7236], ["N", 0.3373, 0.1666, 0.961], ["Hf", 0.3265, 0.0069, 0.7516], ["O", 0.9544, 0.6603, 0.7696], ["N", 0.5209, 0.7203, 0.9059], ["N", 0.4377, 0.8532, 0.8419], ["O", 0.0058, 0.5177, 0.6672], ["O", 0.2035, 0.5449, 0.9057], ["Ga", 0.1603, 0.988, 0.6837], ["O", 0.2186, 0.6701, 0.7806], ["Ga", 0.0322, 0.5414, 0.7646], ["Ga", 0.1708, 0.0133, 0.9439], ["Hf", 0.2451, 0.8159, 0.8146], ["O", 0.7785, 0.4733, 0.8355], ["O", 0.3401, 0.8424, 0.9023], ["O", 0.162, 0.8339, 0.6608], ["Ga", 0.5524, 0.3565, 0.759], ["Hf", 0.8905, 0.038, 0.8152], ["O", 0.3621, 0.202, 0.771], ["O", 0.228, 0.2903, 0.85], ["O", 0.1656, 0.8361, 0.9613], ["Hf", 0.3412, 0.6275, 0.7488], ["Hf", 0.5066, 0.8787, 0.933], ["O", 0.1846, 0.341, 0.6656], ["N", 0.6418, 0.5267, 0.7861], ["Hf", 0.495, 0.5688, 0.8041], ["Hf", 0.4936, 0.3169, 0.9345], ["O", 0.3324, 0.686, 0.6662], ["Ga", 0.3222, 0.5021, 0.937], ["Ga", 0.9574, 0.7558, 0.7319], ["O", 0.0394, 0.0057, 0.8376], ["N", 0.9981, 0.9866, 0.9625], ["Ga", 0.9795, 0.314, 0.9419], ["Hf", 0.071, 0.8799, 0.8666], ["Ga", 0.6307, 0.6848, 0.9365], ["Hf", 0.4498, 0.3903, 0.8694], ["Hf", 0.6832, 0.768, 0.8726], ["Hf", 0.8335, 0.5389, 0.8794], ["Hf", 0.6805, 0.6183, 0.6983], ["Hf", 0.2442, 0.1291, 0.8136], ["Ga", 0.154, 0.22, 0.8926], ["O", 0.5355, 0.4208, 0.7209], ["Hf", 0.1464, 0.6644, 0.9316], ["N", 0.4994, 0.5958, 0.8508], ["Ga", 0.5085, 0.1629, 0.6846], ["O", 0.4736, 0.2184, 0.8924], ["O", 0.3625, 0.802, 0.7226], ["O", 0.1919, 0.5651, 0.8414], ["O", 0.6442, 0.5076, 0.8966], ["N", 0.3363, 0.1694, 0.6705], ["O", 0.4576, 0.291, 0.8288], ["O", 0.0245, 0.1447, 0.7272], ["N", 0.9664, 0.1881, 0.9078], ["O", 0.2676, 0.422, 0.7314], ["O", 0.1142, 0.5629, 0.7264], ["Ga", 0.8455, 0.4121, 0.6952], ["O", 0.4997, 0.0051, 0.9647], ["O", 0.1791, 0.944, 0.7888], ["O", 0.8228, 0.2806, 0.7234], ["O", 0.6774, 0.8355, 0.6653], ["O", 0.4886, 0.1416, 0.7257], ["O", 0.0218, 0.6982, 0.8979], ["O", 0.8416, 0.3678, 0.8921], ["O", 0.6544, 0.8407, 0.9626], ["O", 0.4226, 0.9593, 0.7849], ["O", 0.819, 0.8352, 0.7953], ["O", 0.0903, 0.1803, 0.7932], ["Hf", 0.8435, 0.6616, 0.8068], ["O", 0.6228, 0.0415, 0.9014], ["Hf", 0.8848, 0.0376, 0.6956], ["Hf", 0.1806, 0.7066, 0.6934], ["N", 0.5036, 0.0018, 0.6667], ["O", 0.799, 0.8097, 0.9134], ["O", 0.2953, 0.4539, 0.7893], ["O", 0.6361, 0.1629, 0.8459], ["N", 0.007, 0.9969, 0.6663], ["Hf", 0.4543, 0.0295, 0.8713], ["Ga", 0.7902, 0.2213, 0.7632], ["Ga", 0.9305, 0.0033, 0.9252], ["O", 0.6564, 0.3399, 0.9617], ["O", 0.689, 0.977, 0.7205], ["O", 0.6786, 0.3304, 0.6673], ["N", 0.3352, 0.6797, 0.9581], ["N", 0.9923, 0.3594, 0.7788], ["N", 0.5107, 0.512, 0.9584], ["Hf", 0.8039, 0.1778, 0.8766], ["O", 0.0422, 0.72, 0.8314], ["Hf", 0.3449, 0.3618, 0.6929], ["O", 0.8364, 0.7267, 0.8558], ["Hf", 0.5281, 0.8547, 0.6912], ["Hf", 0.7004, 0.8493, 0.7543], ["Hf", 0.3549, 0.6707, 0.8717], ["N", 0.3355, 0.3683, 0.9087], ["N", 0.0038, 0.4945, 0.958], ["O", 0.8173, 0.6633, 0.6632], ["O", 0.9387, 0.2299, 0.8395]]}, "structure_after_r2scan": {"lattice_angstrom": [[9.228, 5.328, 0.0], [-9.228, 5.328, 0.0], [0.0, 0.0, 43.697]], "sites_fractional": [["Si", 0.0018, 0.5022, 0.6273], ["Si", 0.1647, 0.8348, 0.6238], ["Si", 0.9969, 0.9998, 0.6285], ["Si", 0.1672, 0.3338, 0.6285], ["Si", 0.3357, 0.6701, 0.6272], ["Si", 0.3305, 0.1658, 0.6291], ["Si", 0.5003, 0.5025, 0.6289], ["Si", 0.6675, 0.8319, 0.6254], ["Si", 0.5018, 0.0006, 0.6274], ["Si", 0.6687, 0.3333, 0.6279], ["Si", 0.8307, 0.6668, 0.6268], ["Si", 0.8351, 0.1705, 0.6265], ["C", 0.1675, 0.6673, 0.6127], ["C", 0.3344, 0.0024, 0.6128], ["C", 0.1662, 0.1669, 0.6137], ["C", 0.333, 0.5015, 0.6138], ["C", 0.5005, 0.8341, 0.6123], ["C", 0.5002, 0.3329, 0.6147], ["C", 0.6653, 0.6652, 0.6119], ["C", 0.8333, 0.0021, 0.6129], ["C", 0.6676, 0.1684, 0.6127], ["C", 0.834, 0.4998, 0.6135], ["C", 0.9972, 0.8339, 0.6122], ["C", 0.0027, 0.3365, 0.6131], ["Si", 0.1667, 0.666, 0.5693], ["Si", 0.334, 0.0014, 0.5696], ["Si", 0.1668, 0.1666, 0.5702], ["Si", 0.3334, 0.5003, 0.5702], ["Si", 0.4998, 0.8333, 0.5694], ["Si", 0.4998, 0.3329, 0.5705], ["Si", 0.6659, 0.6658, 0.5694], ["Si", 0.8337, 0.0005, 0.5696], ["Si", 0.6667, 0.1669, 0.5696], ["Si", 0.8331, 0.4994, 0.5698], ["Si", 0.9988, 0.8338, 0.5694], ["Si", 0.0009, 0.3341, 0.5698], ["C", 0.1667, 0.5, 0.5552], ["C", 0.3333, 0.8333, 0.5552], ["C", 0.1667, 1.0, 0.5552], ["C", 0.3333, 0.3333, 0.5552], ["C", 0.5, 0.6667, 0.5552], ["C", 0.5, 0.1667, 0.5552], ["C", 0.6667, 0.5, 0.5552], ["C", 0.8333, 0.8333, 0.5552], ["C", 0.6667, 1.0, 0.5552], ["C", 0.8333, 0.3333, 0.5552], ["C", 0.0, 0.6667, 0.5552], ["C", 0.0, 0.1667, 0.5552], ["Si", 0.1667, 0.5, 0.5119], ["Si", 0.3333, 0.8333, 0.5119], ["Si", 0.1667, 1.0, 0.5119], ["Si", 0.3333, 0.3333, 0.5119], ["Si", 0.5, 0.6667, 0.5119], ["Si", 0.5, 0.1667, 0.5119], ["Si", 0.6667, 0.5, 0.5119], ["Si", 0.8333, 0.8333, 0.5119], ["Si", 0.6667, 1.0, 0.5119], ["Si", 0.8333, 0.3333, 0.5119], ["Si", 0.0, 0.6667, 0.5119], ["Si", 0.0, 0.1667, 0.5119], ["C", 0.1667, 0.6667, 0.4975], ["C", 0.3333, 0.0, 0.4975], ["C", 0.1667, 0.1667, 0.4975], ["C", 0.3333, 0.5, 0.4975], ["C", 0.5, 0.8333, 0.4975], ["C", 0.5, 0.3333, 0.4975], ["C", 0.6667, 0.6667, 0.4975], ["C", 0.8333, 0.0, 0.4975], ["C", 0.6667, 0.1667, 0.4975], ["C", 0.8333, 0.5, 0.4975], ["C", 0.0, 0.8333, 0.4975], ["C", 0.0, 0.3333, 0.4975], ["Si", 0.1667, 0.6667, 0.4543], ["Si", 0.3333, 0.0, 0.4543], ["Si", 0.1667, 0.1667, 0.4543], ["Si", 0.3333, 0.5, 0.4543], ["Si", 0.5, 0.8333, 0.4543], ["Si", 0.5, 0.3333, 0.4543], ["Si", 0.6667, 0.6667, 0.4543], ["Si", 0.8333, 0.0, 0.4543], ["Si", 0.6667, 0.1667, 0.4543], ["Si", 0.8333, 0.5, 0.4543], ["Si", 0.0, 0.8333, 0.4543], ["Si", 0.0, 0.3333, 0.4543], ["C", 1.0, 0.5, 0.44], ["C", 0.1667, 0.8333, 0.44], ["C", 0.0, 0.0, 0.44], ["C", 0.1667, 0.3333, 0.44], ["C", 0.3333, 0.6667, 0.44], ["C", 0.3333, 0.1667, 0.44], ["C", 0.5, 0.5, 0.44], ["C", 0.6667, 0.8333, 0.44], ["C", 0.5, 1.0, 0.44], ["C", 0.6667, 0.3333, 0.44], ["C", 0.8333, 0.6667, 0.44], ["C", 0.8333, 0.1667, 0.44], ["Si", 1.0, 0.5, 0.3967], ["Si", 0.1667, 0.8333, 0.3967], ["Si", 0.0, 0.0, 0.3967], ["Si", 0.1667, 0.3333, 0.3967], ["Si", 0.3333, 0.6667, 0.3967], ["Si", 0.3333, 0.1667, 0.3967], ["Si", 0.5, 0.5, 0.3967], ["Si", 0.6667, 0.8333, 0.3967], ["Si", 0.5, 1.0, 0.3967], ["Si", 0.6667, 0.3333, 0.3967], ["Si", 0.8333, 0.6667, 0.3967], ["Si", 0.8333, 0.1667, 0.3967], ["C", 0.1667, 0.6667, 0.3822], ["C", 0.3333, 0.0, 0.3822], ["C", 0.1667, 0.1667, 0.3822], ["C", 0.3333, 0.5, 0.3822], ["C", 0.5, 0.8333, 0.3822], ["C", 0.5, 0.3333, 0.3822], ["C", 0.6667, 0.6667, 0.3822], ["C", 0.8333, 0.0, 0.3822], ["C", 0.6667, 0.1667, 0.3822], ["C", 0.8333, 0.5, 0.3822], ["C", 0.0, 0.8333, 0.3822], ["C", 0.0, 0.3333, 0.3822], ["H", 0.1667, 0.6667, 0.3577], ["H", 0.3333, 0.0, 0.3577], ["H", 0.1667, 0.1667, 0.3577], ["H", 0.3333, 0.5, 0.3577], ["H", 0.5, 0.8333, 0.3577], ["H", 0.5, 0.3333, 0.3577], ["H", 0.6667, 0.6667, 0.3577], ["H", 0.8333, 0.0, 0.3577], ["H", 0.6667, 0.1667, 0.3577], ["H", 0.8333, 0.5, 0.3577], ["H", 0.0, 0.8333, 0.3577], ["H", 0.0, 0.3333, 0.3577], ["Si", 0.0003, 0.4941, 0.997], ["Si", 0.1678, 0.8296, 0.9999], ["Si", 0.9963, 0.998, 0.9998], ["Si", 0.1656, 0.3317, 0.9995], ["Si", 0.3336, 0.6665, 0.9976], ["Si", 0.3319, 0.1639, 0.9997], ["Si", 0.5002, 0.4973, 0.9983], ["Si", 0.6655, 0.8368, 0.0005], ["Si", 0.499, 0.0002, 0.0007], ["Si", 0.6633, 0.3305, 0.9986], ["Si", 0.8357, 0.667, 0.0076], ["Si", 0.8312, 0.1644, 0.0001], ["C", 0.1652, 0.6628, 0.0131], ["C", 0.331, 0.9972, 0.0146], ["C", 0.1652, 0.1654, 0.0141], ["C", 0.3346, 0.4997, 0.013], ["C", 0.4984, 0.832, 0.0146], ["C", 0.4993, 0.3325, 0.014], ["C", 0.6667, 0.6671, 0.0134], ["C", 0.8313, 0.9984, 0.0148], ["C", 0.666, 0.1673, 0.0143], ["C", 0.8336, 0.4977, 0.0128], ["C", 0.0027, 0.8329, 0.0151], ["C", 0.9992, 0.3314, 0.0142], ["Si", 0.1668, 0.6657, 0.0568], ["Si", 0.3329, 0.9992, 0.0575], ["Si", 0.1664, 0.167, 0.0572], ["Si", 0.3332, 0.4996, 0.0567], ["Si", 0.4993, 0.8331, 0.0574], ["Si", 0.499, 0.3326, 0.0572], ["Si", 0.666, 0.6667, 0.0581], ["Si", 0.8329, 0.0003, 0.0576], ["Si", 0.6661, 0.1667, 0.0573], ["Si", 0.8338, 0.499, 0.0578], ["Si", 0.0014, 0.8338, 0.0585], ["Si", 0.0003, 0.3333, 0.0572], ["C", 0.1667, 0.5, 0.0719], ["C", 0.3333, 0.8333, 0.0719], ["C", 0.1667, 1.0, 0.0719], ["C", 0.3333, 0.3333, 0.0719], ["C", 0.5, 0.6667, 0.0719], ["C", 0.5, 0.1667, 0.0719], ["C", 0.6667, 0.5, 0.0719], ["C", 0.8333, 0.8333, 0.0719], ["C", 0.6667, 1.0, 0.0719], ["C", 0.8333, 0.3333, 0.0719], ["C", 0.0, 0.6667, 0.0719], ["C", 0.0, 0.1667, 0.0719], ["Si", 0.1667, 0.5, 0.1152], ["Si", 0.3333, 0.8333, 0.1152], ["Si", 0.1667, 1.0, 0.1152], ["Si", 0.3333, 0.3333, 0.1152], ["Si", 0.5, 0.6667, 0.1152], ["Si", 0.5, 0.1667, 0.1152], ["Si", 0.6667, 0.5, 0.1152], ["Si", 0.8333, 0.8333, 0.1152], ["Si", 0.6667, 1.0, 0.1152], ["Si", 0.8333, 0.3333, 0.1152], ["Si", 0.0, 0.6667, 0.1152], ["Si", 0.0, 0.1667, 0.1152], ["C", 0.1667, 0.6667, 0.1297], ["C", 0.3333, 0.0, 0.1297], ["C", 0.1667, 0.1667, 0.1297], ["C", 0.3333, 0.5, 0.1297], ["C", 0.5, 0.8333, 0.1297], ["C", 0.5, 0.3333, 0.1297], ["C", 0.6667, 0.6667, 0.1297], ["C", 0.8333, 0.0, 0.1297], ["C", 0.6667, 0.1667, 0.1297], ["C", 0.8333, 0.5, 0.1297], ["C", 0.0, 0.8333, 0.1297], ["C", 0.0, 0.3333, 0.1297], ["Si", 0.1667, 0.6667, 0.1729], ["Si", 0.3333, 0.0, 0.1729], ["Si", 0.1667, 0.1667, 0.1729], ["Si", 0.3333, 0.5, 0.1729], ["Si", 0.5, 0.8333, 0.1729], ["Si", 0.5, 0.3333, 0.1729], ["Si", 0.6667, 0.6667, 0.1729], ["Si", 0.8333, 0.0, 0.1729], ["Si", 0.6667, 0.1667, 0.1729], ["Si", 0.8333, 0.5, 0.1729], ["Si", 0.0, 0.8333, 0.1729], ["Si", 0.0, 0.3333, 0.1729], ["C", 1.0, 0.5, 0.1871], ["C", 0.1667, 0.8333, 0.1871], ["C", 0.0, 0.0, 0.1871], ["C", 0.1667, 0.3333, 0.1871], ["C", 0.3333, 0.6667, 0.1871], ["C", 0.3333, 0.1667, 0.1871], ["C", 0.5, 0.5, 0.1871], ["C", 0.6667, 0.8333, 0.1871], ["C", 0.5, 1.0, 0.1871], ["C", 0.6667, 0.3333, 0.1871], ["C", 0.8333, 0.6667, 0.1871], ["C", 0.8333, 0.1667, 0.1871], ["Si", 1.0, 0.5, 0.2305], ["Si", 0.1667, 0.8333, 0.2305], ["Si", 0.0, 0.0, 0.2305], ["Si", 0.1667, 0.3333, 0.2305], ["Si", 0.3333, 0.6667, 0.2305], ["Si", 0.3333, 0.1667, 0.2305], ["Si", 0.5, 0.5, 0.2305], ["Si", 0.6667, 0.8333, 0.2305], ["Si", 0.5, 1.0, 0.2305], ["Si", 0.6667, 0.3333, 0.2305], ["Si", 0.8333, 0.6667, 0.2305], ["Si", 0.8333, 0.1667, 0.2305], ["C", 0.1667, 0.6667, 0.2449], ["C", 0.3333, 0.0, 0.2449], ["C", 0.1667, 0.1667, 0.2449], ["C", 0.3333, 0.5, 0.2449], ["C", 0.5, 0.8333, 0.2449], ["C", 0.5, 0.3333, 0.2449], ["C", 0.6667, 0.6667, 0.2449], ["C", 0.8333, 0.0, 0.2449], ["C", 0.6667, 0.1667, 0.2449], ["C", 0.8333, 0.5, 0.2449], ["C", 0.0, 0.8333, 0.2449], ["C", 0.0, 0.3333, 0.2449], ["H", 0.1667, 0.6667, 0.2694], ["H", 0.3333, 0.0, 0.2694], ["H", 0.1667, 0.1667, 0.2694], ["H", 0.3333, 0.5, 0.2694], ["H", 0.5, 0.8333, 0.2694], ["H", 0.5, 0.3333, 0.2694], ["H", 0.6667, 0.6667, 0.2694], ["H", 0.8333, 0.0, 0.2694], ["H", 0.6667, 0.1667, 0.2694], ["H", 0.8333, 0.5, 0.2694], ["H", 0.0, 0.8333, 0.2694], ["H", 0.0, 0.3333, 0.2694], ["N", 0.7414, 0.0126, 0.783], ["O", 0.6706, 0.2543, 0.7776], ["Ga", 0.1357, 0.2787, 0.7583], ["Ga", 0.6339, 0.2776, 0.818], ["N", 0.5111, 0.7116, 0.7808], ["Ga", 0.5517, 0.8892, 0.8035], ["O", 0.1631, 0.3397, 0.9614], ["N", 0.1095, 0.0048, 0.9031], ["N", 0.1452, 0.8596, 0.7192], ["O", 0.8361, 0.5263, 0.7135], ["N", 0.2708, 0.9642, 0.8467], ["Hf", 0.1211, 0.351, 0.8216], ["O", 0.7585, 0.9339, 0.8554], ["O", 0.8483, 0.1896, 0.6639], ["O", 0.5359, 0.6921, 0.7206], ["O", 0.8324, 0.1595, 0.9633], ["N", 0.495, 0.5, 0.6679], ["N", 0.8118, 0.7577, 0.7291], ["N", 0.3348, 0.1578, 0.9607], ["Hf", 0.3259, 0.9796, 0.7507], ["O", 0.9518, 0.6226, 0.7706], ["N", 0.5198, 0.7008, 0.9061], ["N", 0.4354, 0.8285, 0.8415], ["O", 0.0105, 0.5131, 0.666], ["O", 0.2011, 0.5292, 0.9062], ["Ga", 0.1405, 0.9789, 0.6856], ["O", 0.2205, 0.6436, 0.7811], ["Ga", 0.0387, 0.5133, 0.7641], ["Ga", 0.1696, 0.0002, 0.9442], ["Hf", 0.243, 0.7902, 0.8147], ["O", 0.781, 0.4458, 0.8354], ["O", 0.3392, 0.8257, 0.902], ["O", 0.1583, 0.8342, 0.6613], ["Ga", 0.5496, 0.3208, 0.7573], ["Hf", 0.8851, 0.0044, 0.8156], ["O", 0.359, 0.1731, 0.7708], ["O", 0.2235, 0.2611, 0.8503], ["O", 0.1638, 0.8249, 0.9613], ["Hf", 0.3491, 0.6332, 0.7464], ["Hf", 0.505, 0.8648, 0.9331], ["O", 0.1721, 0.3305, 0.6662], ["N", 0.6366, 0.4865, 0.787], ["Hf", 0.4904, 0.5359, 0.8029], ["Hf", 0.4928, 0.3034, 0.9345], ["O", 0.3383, 0.6902, 0.6657], ["Ga", 0.3245, 0.4913, 0.9367], ["Ga", 0.9569, 0.7181, 0.7335], ["O", 0.0364, 0.9753, 0.8373], ["N", 0.9964, 0.9747, 0.9623], ["Ga", 0.9789, 0.3032, 0.9408], ["Hf", 0.0703, 0.8561, 0.8671], ["Ga", 0.6322, 0.6748, 0.9375], ["Hf", 0.4487, 0.3647, 0.869], ["Hf", 0.6824, 0.7381, 0.8731], ["Hf", 0.8346, 0.515, 0.879], ["Hf", 0.683, 0.5905, 0.6989], ["Hf", 0.2401, 0.0995, 0.8132], ["Ga", 0.1551, 0.2022, 0.8934], ["O", 0.5265, 0.3976, 0.7208], ["Hf", 0.146, 0.6522, 0.9317], ["N", 0.4988, 0.5715, 0.8498], ["Ga", 0.4984, 0.1556, 0.6847], ["O", 0.4699, 0.1958, 0.8934], ["O", 0.3685, 0.8093, 0.7218], ["O", 0.1915, 0.5363, 0.8417], ["O", 0.6441, 0.486, 0.8949], ["N", 0.3261, 0.1596, 0.6709], ["O", 0.4541, 0.2603, 0.8291], ["O", 0.0835, 0.157, 0.7251], ["N", 0.9681, 0.173, 0.9074], ["O", 0.2823, 0.4302, 0.7326], ["O", 0.1223, 0.5621, 0.7256], ["Ga", 0.8504, 0.3825, 0.6923], ["O", 0.4977, 0.9954, 0.9638], ["O", 0.1794, 0.9155, 0.7878], ["O", 0.8568, 0.2579, 0.7214], ["O", 0.6634, 0.8248, 0.6626], ["O", 0.4943, 0.1315, 0.7262], ["O", 0.0191, 0.6766, 0.8982], ["O", 0.8423, 0.3442, 0.8919], ["O", 0.6549, 0.833, 0.9624], ["O", 0.4221, 0.929, 0.7836], ["O", 0.8068, 0.7997, 0.7967], ["O", 0.0806, 0.141, 0.793], ["Hf", 0.84, 0.6309, 0.8068], ["O", 0.6223, 0.0204, 0.9008], ["Hf", 0.9197, 0.1057, 0.6965], ["Hf", 0.1821, 0.7023, 0.6918], ["N", 0.5084, 0.0024, 0.6665], ["O", 0.7998, 0.7894, 0.9141], ["O", 0.289, 0.3997, 0.7915], ["O", 0.6341, 0.1403, 0.8451], ["N", 0.9927, 0.0014, 0.6679], ["Hf", 0.4528, 0.0081, 0.8708], ["Ga", 0.8036, 0.1989, 0.7639], ["Ga", 0.929, 0.9863, 0.9246], ["O", 0.6579, 0.3364, 0.9616], ["O", 0.7267, 0.9716, 0.7179], ["O", 0.6738, 0.3249, 0.6672], ["N", 0.3353, 0.6695, 0.9579], ["N", 0.0017, 0.3339, 0.7783], ["N", 0.5081, 0.5017, 0.9582], ["Hf", 0.8012, 0.1535, 0.8761], ["O", 0.0416, 0.6928, 0.8319], ["Hf", 0.3379, 0.3526, 0.6936], ["O", 0.8366, 0.7004, 0.8558], ["Hf", 0.5447, 0.8613, 0.6911], ["Hf", 0.7023, 0.8251, 0.7532], ["Hf", 0.3555, 0.647, 0.8716], ["N", 0.3365, 0.3562, 0.9078], ["N", 0.0013, 0.4837, 0.9576], ["O", 0.8182, 0.6596, 0.6635], ["O", 0.9312, 0.1998, 0.8386]]}, "definitions": "The barrier for holes is the channel's valence edge less the insulator's, and that for electrons is the insulator's conduction edge less the channel's. By our own rule, the glass's valence edge passes over one filled level for every 20 anions, which in oxides usually puts it 0.2 to 0.7 eV under the highest, and with nitrogen can put it further. Its conduction edge passes over up to as many empty levels that are spread over fewer than ten atoms.", "run_times": ["r²SCAN and HSE06 on the channel's crystal (8 atoms): 8 s on 16 vCPUs (Intel Xeon).", "melt, quench and vibrations of the glass with PET-MAD, 6 runs (110 atoms): 937 to 1,235 s each on 4 vCPUs (Intel Xeon).", "r²SCAN relaxation of the glass in the DFT code, 6 runs (110 atoms): 159 to 661 s each on 16 vCPUs (AMD EPYC, Intel Xeon).", "levels of the glass in the DFT code, once with HSE06 and twice with dielectric-dependent PBE0, 6 runs (110 atoms): 504 to 989 s each on 16 vCPUs (AMD EPYC, Intel Xeon).", "melt and quench of the insulator on the channel with PET-MAD, 10 runs (281 atoms): 1,004 to 1,650 s each on 16 vCPUs (AMD EPYC).", "r²SCAN relaxation of the stack in the DFT code, 10 runs (377 atoms): 273 to 536 s each on 16 vCPUs (AMD EPYC, Intel Xeon)."]}